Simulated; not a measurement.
{"fragment": "CH3CH2O", "formula": "C2H5O", "covered_by": "I*, 6 in the cell, or 5.3 a nm²", "face": "Mo(110)", "about": "Part of a network of reactions for the thermal atomic layer deposition of Mo on itself. The slab was cut from the crystal at rev-vdW-DF2's lattice (a = 3.149 Å), and is 6.7 Å thick, with its lowest 50% of atoms held. In rev-vdW-DF2's tests of this slab with Cl, CO and an adatom, a finer k-mesh than the energies' moved an energy of adsorption by up to 0.03 eV (1.5%), a wider cell (where the site was the same) by 0.02 eV (0.8%), and more held layers by 0.02 eV (0.9%), where the percentages are of those energies' mean size. ", "method": "Plane-wave PAW DFT in our DFT code. rev-vdW-DF2 made the structures and vibrations, from starts that learned potentials proposed, and r²SCAN+rVV10, optB88-vdW and RPBE are single points on those structures. optB88-vdW is close kin to rev-vdW-DF2, so their agreement shows little. RPBE has no dispersion, so it binds large fragments too weakly, to the slab and to each other. A star marks what is adsorbed. Energies are electronic, with no zero-point energy unless they say so. PET-MAD ran with D3 dispersion. The slab is Mo64, with its lowest 32 atoms held, in a cell of 1.12 nm² by 25 Å, with a dipole correction. Its k-mesh is 2×2 shifted for structures and 3×3 for energies, which are extrapolated from a Gaussian smearing of 0.2 eV. Each energy had a search for lower electronic states. rev-vdW-DF2's also tested for a magnet, and the other methods have spin only where it found one. In a bond or a structure the slab's atoms are marked (s) and the layer's (l), and z is from the slab's highest atom under the layer alone. Atoms count as bonded within 1.22 times the sum of their covalent radii plus 0.1 Å, and hollows of different stacking aren't told apart. Wavenumbers are with the slab held still, so by the reduced mass the stretch of a bond to one of its atoms is too low, by up to about half where that atom is much the lighter. The layer is held still too, so the stretch of a heavy atom's bond to one of its light atoms can be several times too low. The layer's copies are spectators, and whatever the equation names is added to them. Every structure has that same count, which stay whole on the slab but are arranged anew, and its energy is taken against the layer alone, as its own search arranged it, which needn't be the lowest way. What is added can squeeze the spectators into the rest of a small cell, which can cost more than on a wide face at this coverage. Only a metal atom that is added, bare or in a complex, may bond to spectators, and not if one of its ligands is their like. Any other bond to one counts as another species, and so as another step. Whether such a layer would form, or last at a process's temperature, isn't tested here.", "the_layer_alone_in_rev-vdW-DF2": {"copies_by_their_bonds": {"I to 3 Mo": 6}}, "known_errors": ["Against 9 binding energies of H, O and small molecules on Ru, Rh and Ir, derived from measurements, the mean absolute error was 0.33 eV (29% of the mean size) in rev-vdW-DF2, 0.49 (43%) in r²SCAN+rVV10, 0.33 (29%) in optB88-vdW and 0.29 (25%) in RPBE. In rev-vdW-DF2, all of them were too strong. RPBE's error is mostly that of NH₃ and two alkanes, which it binds too weakly or not at all. In rev-vdW-DF2, 7 differences between them of over 0.2 eV (0.61 on average) were 25% off, and 100% had the right sign. So rev-vdW-DF2 missed our pass mark (0.2 eV and 25%, with differences under 50% off and 85% right in sign). Trends between faces are barely tested. No measured case had a halogen, a precursor or a large ligand, or was on Mo or a compound.", "That check is of clean faces. Among spectators only two values were checked, water's binding among O on Ru and CO's barrier to burning among O on Rh (with 0.44 of a layer, against the measured 0.5), and the mean absolute error was 0.18 eV (20% of the mean size) in rev-vdW-DF2, 0.33 (37%) in r²SCAN+rVV10, 0.18 (21%) in optB88-vdW and 0.27 (30%) in RPBE. These are too few for a pass.", "A lower arrangement may exist. A fragment that is no step's reactant has seldom had such a start.", "Of 161 random states and tops on covered faces, a search twice as long from another seed found one lower by over 0.1 eV for 29 (18%), by 1.12 eV at most, and only a higher one for 25. It found one for 1 of the 2 that had none.", "In 14 random cases with no spin in the narrower cells, VASP's r²SCAN+rVV10 gave the saddles' heights over their two ends within 0.008 eV of this program's on average (1.0% of their mean size), and 0.04 eV at worst."], "search": "The learned potential PET-MAD relaxed 72 starts, and then 32 changes to the lowest. Some were set aside, as it bonded to a spectator (14 starts). Another learned potential relaxed the lowest again. DFT relaxed 5 of the proposed structures.", "reaction": "2 CH4(g) + H2O(g) → CH3CH2O* + 2.5 H2(g)", "its_energy_eV": {"covered": {"rev-vdW-DF2": 0.46, "r²SCAN+rVV10": 0.5, "optB88-vdW": 0.36, "RPBE": 1.98, "range": "1.62 eV, 196% of their mean size (0.14 eV without RPBE)", "signs": "agree"}, "clean": {"rev-vdW-DF2": -0.16, "r²SCAN+rVV10": -0.14, "optB88-vdW": -0.27, "RPBE": 0.97}}, "rise_from_the_clean_face_eV": {"rev-vdW-DF2": 0.62, "r²SCAN+rVV10": 0.64, "optB88-vdW": 0.63, "RPBE": 1.01, "range": "0.39 eV, 54% of their mean size (0.02 eV without RPBE)", "signs": "agree"}, "in_rev-vdW-DF2": {"bonded": "O to 3 Mo", "bonded_on_the_clean_face": "O to 3 Mo", "bonds_to_the_slab_Å": {"O8–Mo(s)": [2.11, 2.22, 2.24]}, "own_bonds_Å": {"C1–H2": 1.1, "C1–H3": 1.1, "C1–H4": 1.1, "C1–C5": 1.5, "C5–H6": 1.1, "C5–H7": 1.1, "C5–O8": 1.46}, "bader_charge_e": -0.63, "bader_charges_e": {"C1": 0.02, "H2": 0.0, "H3": 0.01, "H4": 0.01, "C5": 0.43, "H6": 0.01, "H7": 0.02, "O8": -1.13}, "work_function_eV": {"the_layer_alone": 4.17, "with_it": 3.86}, "wavenumbers_cm-1": "110 151 188 220 244 287 398 470 798 831 995 1082 1126 1266 1336 1354 1421 1427 1444 2939 2943 2984 3007 3036", "to_the_nearest_spectators_Å": ["H2–I(l) 2.91", "H6–I(l) 2.91", "H7–I(l) 2.98"], "structure_Å": "C1 0.00 0.00 3.58; H2 -0.83 0.66 3.29; H3 0.95 0.51 3.36; H4 -0.06 -0.17 4.66; C5 -0.09 -1.33 2.87; H6 0.68 -2.02 3.24; H7 -1.07 -1.80 3.03; O8 0.10 -1.23 1.43; Mo(s) -0.08 -2.94 0.03; Mo(s) -1.06 -0.34 -0.09; Mo(s) 1.69 -0.39 0.09; I(l) -0.19 3.30 2.23; I(l) 3.34 -1.41 2.23; I(l) -3.89 -2.46 2.34"}, "run_times": ["a search for a fragment's layers with the learned potential PET-MAD (74 atoms): 528 s on 16 vCPUs (AMD EPYC).", "anneals by molecular dynamics, and relaxations with a learned potential, and not DFT (70 atoms): 91 s on one shared H100.", "relaxations with a learned potential, and not DFT, 2 runs (70 to 78 atoms): 1 s each on one shared H100.", "rev-vdW-DF2 relaxation of a slab in our DFT code, 10 runs (70 to 78 atoms): 46 to 247 s each on 16 vCPUs (AMD EPYC, Intel Xeon).", "rev-vdW-DF2 single point on a slab in our DFT code, with a search for lower electronic states, 4 runs (70 to 78 atoms): 30 to 341 s each on 16 vCPUs (AMD EPYC).", "a search for a fragment's poses with the learned potential PET-MAD (72 atoms): 325 s on 16 vCPUs (AMD EPYC).", "a search for a fragment's poses among spectators with the learned potential PET-MAD (78 atoms): 460 s on 16 vCPUs (Intel Xeon).", "r²SCAN+rVV10 single point on a slab in our DFT code, with a search for lower electronic states, 2 runs (70 to 78 atoms): 316 to 512 s each on 16 vCPUs (AMD EPYC, Intel Xeon).", "optB88-vdW single point on a slab in our DFT code, with a search for lower electronic states, 2 runs (70 to 78 atoms): 68 to 159 s each on 16 vCPUs (AMD EPYC, Intel Xeon).", "RPBE single point on a slab in our DFT code, with a search for lower electronic states, 2 runs (70 to 78 atoms): 58 to 206 s each on 16 vCPUs (AMD EPYC, Intel Xeon).", "rev-vdW-DF2 force constants of an adsorbate by finite differences in our DFT code, 2 runs (78 atoms): 382 to 570 s each on 16 vCPUs (AMD EPYC, Intel Xeon)."]}